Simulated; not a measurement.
{"formula": "TlAg2RuBr8", "space_group": "P2/m", "property": "magnetic ground state among collinear orders", "method": {"name": "r²SCAN+rVV10", "program": "dft", "known_error": "On oxides and halides that come out as metals without a U in our tests, it told rightly whether a magnet has a net moment or is an antiferromagnet in 25 of 44, and gave moments to 32 of 38 that have no magnetic order. Its competing phases and elements may have used any of our builds. Put on one zero, their energies agreed within 0.13 meV per atom in nine of ten, but about one magnetic run in fifty ended in another state."}, "notes": ["The moments are spins alone, and a site's is that within a sphere whose radius is about 0.4 of its atom's shortest bond. That holds only a third to three quarters of a 4d or 5d ion's spin.", "A label such as Br2 counts that element's sites, in the structure's order.", "The values with spin–orbit coupling rest on a further run, with no atom moved and the spins started along c. All the others leave it out.", "Without a U, r²SCAN+rVV10 can turn an insulating oxide or halide with moments into a metal.", "The magnetic orders were compared without spin–orbit coupling, which is strong on Ru, and can change which is lowest.", "r²SCAN+rVV10 can give a metal moments that are too large, or that the real one lacks, and can choose the wrong order."], "caution": "Some of these results are doubtful; see the notes after them.", "structure": {"cell": {"a": 6.414, "b": 7.93, "c": 6.994, "beta": 111.63}, "sites": [["Tl", "1a", 0, 0, 0], ["Ag", "2k", 0, 0.2492, 0.5], ["Ru", "1b", 0, 0.5, 0], ["Br", "2m", 0.2577, 0, 0.7482], ["Br", "2n", 0.2221, 0.5, 0.7757], ["Br", "4o", 0.2533, 0.2774, 0.2202]], "relaxed_in": "r²SCAN+rVV10", "starting_structure": "a calculated one from the Alexandria database"}, "values": {"magnetic_order": "antiferromagnetic", "kind_of_order_is_decided_in_this_method": true, "net_moment_μB_per_formula_unit": 0.0, "site_moments_μB": {"Ag": [0.05, -0.05], "Ru": [0.46, -0.46], "Br2": [0.07, -0.07]}, "with_spin_orbit": {"sizes_of_spin_moments_μB": {"Ru": 0.46}}, "without_it_on_the_same_k_points": {"sizes_of_spin_moments_μB": {"Ru": 0.46}}, "list_of_orders": [{"order": "the ground state's order (spins opposed in all of the Ru–Ru pairs at 6.41 Å, none at 6.99 Å and all at 7.93 Å)", "energy_meV_per_magnetic_atom": -13.1}, {"order": "spins opposed in none of the Ru–Ru pairs at 6.41 Å, none at 6.99 Å and all at 7.93 Å", "energy_meV_per_magnetic_atom": -4.6}, {"order": "spins opposed in all of the Ru–Ru pairs at 6.41 Å, none at 6.99 Å and none at 7.93 Å", "energy_meV_per_magnetic_atom": -4.6}, {"order": "parallel spins", "energy_meV_per_magnetic_atom": 0}]}, "ground_state": {"method": "r²SCAN+rVV10", "program": "dft", "energy_above_hull_meV_per_atom": 1}, "notes_on_the_results": {"notes": ["By their coarse meshes of k-points, the list's energies can be several meV off.", "Spins are opposed in all of the Ru–Ru pairs at 6.41 Å and in none at 6.99 Å. The spins form alternating (110) layers, 4.8 Å apart. With its spins parallel, the net moment is 0.97 μB per formula unit, which counts the spin outside the spheres too.", "This is the lowest state found from 18 collinear starts. The list's distances and energies, per Ru, are from rougher runs with fewer k-points, on the structure relaxed from parallel spins. With the two compared states relaxed and with the full k-points, this state lies 14.6 meV per Ru below parallel spins. The list leaves out further states, from +6.9 up."]}}